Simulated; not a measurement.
{"formula": "Y3MgZn2", "space_group": "P4/mmm", "property": "magnetic ground state among collinear orders", "method": {"name": "r²SCAN", "program": "dft", "known_error": "On metals with no moment on V to Ni or in an f shell in our tests, it told rightly whether a magnet has a net moment or is an antiferromagnet in 4 of 7, gave moments to 7 of 18 that have no magnetic order, and made weak magnets' moments several times too large. Its competing phases and elements may have used any of our builds. Put on one zero, their energies agreed within 0.13 meV per atom in nine of ten, but about one magnetic run in fifty ended in another state."}, "notes": ["The moments are spins alone, and a site's is that within a sphere whose radius is about 0.4 of its atom's shortest bond.", "A label such as Y2 counts that element's sites, in the structure's order."], "caution": "Some of these results are doubtful; see the notes after them.", "structure": {"cell": {"a": 3.597, "c": 11.271}, "sites": [["Y", "1a", 0, 0, 0], ["Y", "2g", 0, 0, 0.3093], ["Mg", "1d", 0.5, 0.5, 0.5], ["Zn", "2h", 0.5, 0.5, 0.1595]], "relaxed_in": "r²SCAN", "starting_structure": "a calculated one from the Alexandria database"}, "values": {"magnetic_order": "ferromagnetic", "kind_of_order_is_decided_in_this_method": false, "net_moment_μB_per_formula_unit": 0.24, "magnetisation_T": 0.019, "site_moments_μB": {"Y2": 0.05, "Mg": 0.03}, "spin_polarisation_at_fermi_level_percent": -3, "list_of_orders": [{"order": "parallel spins", "energy_meV_per_magnetic_atom": 0}, {"order": "no moments", "energy_meV_per_magnetic_atom": 4.0}]}, "ground_state": {"method": "r²SCAN", "program": "dft", "energy_above_hull_meV_per_atom": 1}, "notes_on_the_results": {"notes": ["By their coarse meshes of k-points, the list's energies can be several meV off.", "The polarisation is averaged over about 0.1 eV, and is negative since it favours the minority spin.", "The magnetic order is undecided, since the lowest states are too close to rank with confidence. The values are for one of them. DFT often gives a metal weak moments that the real one lacks, so this one's may not be real.", "This is the lowest state found from seven collinear starts. The list's distances and energies, per magnetic atom, are from rougher runs with fewer k-points, on the structure relaxed from parallel spins. With the full k-points, and relaxed only where that promised a gain, the best other state lies 2.2 meV per magnetic atom higher. The atoms that count as magnetic here are 2/3 of the Y."]}}